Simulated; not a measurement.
{"formula": "Bi2(SeO3)2(SeO4)", "space_group": "C2/c", "property": "core-level shift in X-ray photoemission", "of": {"line": "Bi 4f", "reference": "bismuth, in space group 166"}, "method": {"name": "r²SCAN without spin–orbit coupling, with a core electron taken out of one atom in a supercell of 120 atoms, and the valence electrons relaxed (ΔSCF). Our own script subtracts the reference crystal's result", "program": "VASP 6.6.1, with our DFT code and pydefect 0.10.1 for a charged supercell's images", "known_error": "In our tests on 16 lines of oxides with a gap, 11 shifts were 0.4 to 1.5 eV above the measured ones, by 1.1 on average, and the others, which were Ti's and those of the narrow-gap Bi₂O₂Se, were up to 0.8 below them."}, "notes": ["The hole leaves the supercell charged. The screening part includes a correction of +0.40 eV for its periodic images, with the electrons' permittivity of 3.7 to 4.4 that our DFT code gives in r²SCAN.", "Counted from the valence band's top, as the known error's measurements of such crystals are too, a shift tells as much of that top as of the atom's charge. Counted from the Fermi level, as most spectra are, the line would lie higher by up to that top's real distance from the conduction band. The top is r²SCAN's, whose error differs between kinds of state, so a small shift between two crystals with unlike tops may be the functional's.", "A positive shift is a higher binding energy than the reference's. The initial-state part is from the level's depth in the ground state, and the screening part is positive where the hole is screened less well than in the reference. Satellites, vibrations and surfaces are left out.", "The level's depth is from the crystal's own cell, and the screening part from two runs of the supercell with the same settings, with the hole and without. There the hole's atom is a species of its own, and the others may have softer PAW files.", "The reference was calculated at its measured structure.", "The remaining notes are on the crystal's structure and ground state.", "With spin–orbit coupling a gap in r²SCAN is usually too narrow, so it needn't be nearer the real one than the gap without."], "caution": "Some of these results are doubtful; see the notes after them.", "values": {"binding_energy_from_the_valence_band_top_eV": 157.45, "binding_energy_shift_eV": 0.45, "initial_state_part_eV": -1.07, "screening_part_eV": 1.51, "counted_from": "the valence band's top", "reference_counted_from": "the Fermi level"}, "structure": {"cell": {"a": 15.994, "b": 7.568, "c": 8.089, "beta": 112.99}, "sites": [["Bi", "8f", 0.18, 0.1536, 0.1505], ["Se", "4e", 0, 0.8911, 0.25], ["Se", "8f", 0.1261, 0.4271, 0.4675], ["O", "8f", 0.0196, 0.2282, 0.9318], ["O", "8f", 0.0927, 0.0121, 0.305], ["O", "8f", 0.1294, 0.3747, 0.2654], ["O", "8f", 0.1914, 0.2711, 0.6112], ["O", "8f", 0.2053, 0.3995, 0.0185]], "relaxed_in": "r²SCAN", "starting_structure": "a measured one from the Crystallography Open Database"}, "ground_state": {"method": "r²SCAN", "program": "our DFT code", "energy_above_hull_meV_per_atom": 0, "magnetic_order": "none"}, "notes_on_the_results": {"notes": ["In the supercell of the reference, bismuth, the hole raises the Fermi level by 0.3 eV, so these energies may all be too low by up to that much.", "The remaining notes are on the crystal's structure and ground state.", "The ground state's band edges weren't searched for again with spin–orbit coupling, so its gap with that may be too wide.", "Without spin–orbit coupling, a wide gap in r²SCAN of an oxide of Bi is typically within about 10% of the measured edge of absorption."]}, "run_times": {"this_property": ["Our DFT code, r²SCAN DFPT permittivity and Born charges with their ground state (30 atoms, 3×3×3 k-mesh, 3×3×3 k-mesh for the density and further k-points of its own for the field's response): 16 s on 16 vCPUs (AMD EPYC).", "pydefect, image-charge correction: 1 s on 4 vCPUs (AMD EPYC).", "Its runs, timed or not, include those on its reference."]}}